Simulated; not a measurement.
{"material": "amorphous Hf₅₂Si₂₆La₂₂ oxide", "family": "amorphous high-κ oxides", "design": {"base": "Hf", "second": "La", "second_percent": 22, "third": "Si", "third_percent": 26, "fourth": null, "fourth_percent": 0, "nitrogen": 0}, "nominal_atomic_percent": {"Hf": 17.99, "La": 7.61, "O": 65.4, "Si": 9.0}, "method": "One cell of this glass, which learned potentials quenched from the melt and DFT then relaxed. One cell's values scatter about the glass's. Springs kept the hot anions from pairing. So fast a quench leaves more disorder than a real glass has, and the composition may really crystallise or unmix. VASP then calculated the cells in r²SCAN+rVV10 at one k-point, without spin. A cell counts as relaxed if no force is over 0.15 eV/Å. A learned potential proposes how the ions follow a strain or a field, and directions in which it slides are pinned. That can leave one cell's modulus a fifth too high. The moduli are Voigt's averages, an upper bound. Neighbours are counted within 1.32 times the cation's usual distance to its three nearest anions, and their means are over the cations. The mean bond length averages each kind of bond's median. The formation energy is from the elements' crystals and molecules, whose runs had their own cutoff and k-meshes, with no correction. The electrons' responses are plain r²SCAN's. The spectrum is of independent electrons on a finer mesh, with the empty bands raised by HSE06's shift. Tauc's line is fitted where α is 30,000 to 200,000 per cm, and no gap is given where it ends well below the cells' lowest transitions. The index is at 633 nm, from ε∞ in a finite field, with that spectrum's dispersion.", "check_against_measurements": {"summary": "Against measurements on dense films and bulk glasses of oxides and oxynitrides, this method's mean error, and its root-mean-square error in a change, were: density 1% low and 5% (45 cases); Young's modulus 18% low and 21% (29 cases); index 1% high and 3% (34 cases); dielectric constant κ 3% low and 37% (76 cases); Tauc gap 13% low and 23% (31 cases, and 1 with no value). Over amorphous materials of all sorts, they were 1% high and 2% for 50 bond lengths, and 1% high and 13% for 53 coordination numbers. No formation energy or thermal conductivity was compared.", "properties": {"density": {"bar": "met", "least_change_taken_as_resolved": "12%"}, "Young's modulus": {"bar": "missed, with an error in a change of 21% (23% among films), against a bar of 11% and 64% for predicting no change", "least_change_taken_as_resolved": "26%"}, "refractive index": {"bar": "missed, with an error in a change of 4.1% among films, against a bar of 3.5% and 19% for predicting no change", "least_change_taken_as_resolved": "7%"}, "dielectric constant κ": {"bar": "missed, with an error in a change of 37% (45% among films), against a bar of 15% and 90% for predicting no change", "least_change_taken_as_resolved": "57%"}, "Tauc gap": {"bar": "missed, with an error in a change of 23%, against a bar of 9% and 39% for predicting no change", "least_change_taken_as_resolved": "26%"}, "mean bond length": {"bar": "missed, with an error in a change of 2.7% among films, against a bar of 2% and 22% for predicting no change", "least_change_taken_as_resolved": "4%"}, "mean coordination number": {"bar": "missed, with an error in a change of 13% (15% among films), against a bar of 10% and 69% for predicting no change", "least_change_taken_as_resolved": "17%"}}}, "atoms_in_the_cell": {"Hf": 18, "La": 8, "O": 66, "Si": 9}, "density_g_per_cm3": 6.902, "youngs_modulus_gpa": 113.604, "mean_coordination": 5.857, "mean_bond_length_angstrom": 2.136, "formation_energy_ev_per_atom": -3.561, "static_dielectric_constant": 16.194, "refractive_index": 1.938, "tauc_gap_ev": 5.819, "bulk_modulus_gpa": 93.394, "shear_modulus_gpa": 43.786, "electronic_dielectric_constant": 3.665, "hse06_gap_between_levels_at_gamma_ev": 5.559, "failures": [], "structure_from_the_learned_potential": {"cubic_cell_side_angstrom": 11.096, "positions_angstrom": {"Hf": [[1.304, 10.945, 4.239], [5.451, 10.464, 7.88], [3.425, 8.819, 2.58], [7.071, 3.175, 3.603], [2.36, 10.239, 7.337], [10.364, 5.924, 8.529], [0.753, 7.992, 5.812], [10.923, 2.531, 6.361], [2.357, 5.252, 1.825], [9.317, 2.778, 9.835], [7.352, 5.37, 9.703], [3.095, 2.427, 6.609], [7.009, 9.786, 0.496], [1.691, 3.929, 9.776], [9.449, 8.018, 0.668], [4.921, 0.288, 4.633], [5.914, 8.347, 5.292], [0.647, 0.979, 9.499]], "La": [[3.749, 5.982, 7.927], [1.526, 8.252, 10.041], [6.444, 3.082, 7.152], [8.839, 10.808, 4.163], [8.671, 8.71, 8.267], [3.55, 0.719, 0.614], [6.773, 6.437, 2.153], [10.092, 3.169, 2.197]], "O": [[5.717, 4.884, 3.705], [5.609, 8.279, 0.827], [0.877, 10.031, 5.947], [7.713, 4.24, 5.449], [4.486, 10.709, 2.818], [6.153, 0.468, 0.407], [7.124, 0.562, 8.072], [1.257, 5.797, 8.951], [2.838, 3.718, 8.037], [8.196, 9.365, 1.985], [4.673, 1.272, 7.062], [6.561, 10.208, 4.728], [2.289, 1.989, 10.165], [2.885, 0.915, 4.908], [9.633, 6.13, 4.947], [0.915, 4.717, 3.198], [2.229, 8.23, 7.308], [4.875, 6.513, 5.725], [0.939, 10.167, 8.775], [10.165, 3.584, 4.74], [1.594, 3.456, 5.515], [1.027, 10.994, 0.082], [1.098, 4.601, 0.502], [8.626, 9.5, 10.521], [4.41, 3.986, 5.926], [10.584, 7.583, 7.303], [9.625, 0.798, 8.918], [7.909, 6.859, 0.073], [11.006, 1.113, 4.978], [5.83, 5.22, 8.406], [2.069, 8.853, 4.082], [3.499, 9.485, 0.314], [3.696, 10.518, 8.818], [6.006, 2.41, 2.09], [2.736, 7.152, 1.584], [5.827, 9.444, 9.771], [4.351, 9.911, 6.137], [10.824, 11.034, 2.647], [10.415, 7.462, 10.042], [9.512, 4.766, 10.036], [9.287, 7.005, 2.472], [3.845, 3.972, 1.505], [6.458, 8.792, 7.223], [7.616, 7.637, 4.423], [3.89, 7.544, 9.731], [6.032, 1.91, 4.845], [8.536, 1.815, 3.298], [5.262, 2.672, 10.763], [8.934, 2.017, 6.771], [0.085, 2.94, 8.636], [3.158, 5.16, 4.013], [9.025, 10.464, 6.668], [8.047, 2.352, 0.321], [0.23, 8.829, 1.131], [7.559, 3.426, 9.07], [4.945, 7.996, 3.521], [3.54, 4.776, 10.243], [10.197, 8.57, 4.503], [8.21, 4.421, 2.488], [1.362, 6.083, 5.592], [10.725, 2.14, 11.092], [1.542, 1.259, 7.368], [2.079, 10.589, 2.25], [5.971, 5.106, 0.236], [8.342, 6.471, 8.349], [9.984, 4.553, 6.985]], "Si": [[1.635, 4.838, 4.648], [4.668, 4.161, 0.113], [4.616, 5.178, 4.825], [4.658, 8.618, 10.608], [6.504, 2.049, 0.62], [8.681, 0.637, 7.574], [9.264, 4.683, 5.514], [9.196, 7.387, 4.043], [0.623, 10.352, 1.489]]}}, "structure_relaxed_by_dft": {"cubic_cell_side_angstrom": 11.066, "positions_angstrom": {"Hf": [[1.3, 10.892, 4.239], [5.449, 10.436, 7.861], [3.44, 8.799, 2.561], [7.065, 3.177, 3.578], [2.371, 10.177, 7.341], [10.319, 5.916, 8.498], [0.761, 7.955, 5.802], [10.895, 2.518, 6.338], [2.337, 5.237, 1.824], [9.291, 2.767, 9.76], [7.312, 5.365, 9.687], [3.082, 2.403, 6.592], [6.983, 9.765, 0.514], [1.647, 3.909, 9.76], [9.428, 8.011, 0.67], [4.916, 0.298, 4.634], [5.903, 8.312, 5.293], [0.654, 0.954, 9.458]], "La": [[3.694, 5.945, 7.886], [1.528, 8.162, 10.029], [6.431, 3.083, 7.126], [8.801, 10.815, 4.146], [8.643, 8.692, 8.278], [3.542, 0.736, 0.582], [6.753, 6.451, 2.161], [10.058, 3.254, 2.112]], "O": [[5.694, 4.872, 3.682], [5.578, 8.249, 0.837], [0.908, 9.983, 5.957], [7.693, 4.256, 5.424], [4.503, 10.674, 2.814], [6.149, 0.48, 0.41], [7.115, 0.552, 8.076], [1.237, 5.784, 8.939], [2.788, 3.704, 8.009], [8.147, 9.306, 2.013], [4.686, 1.259, 7.011], [6.539, 10.178, 4.749], [2.286, 1.996, 10.135], [2.876, 0.915, 4.888], [9.657, 6.12, 4.922], [0.884, 4.728, 3.194], [2.234, 8.167, 7.306], [4.841, 6.494, 5.71], [0.964, 10.101, 8.791], [10.134, 3.556, 4.72], [1.593, 3.415, 5.475], [1.03, 11.024, 0.109], [1.042, 4.606, 0.52], [8.622, 9.51, 10.524], [4.379, 3.963, 5.9], [10.542, 7.57, 7.284], [9.629, 0.77, 8.879], [7.871, 6.876, 0.06], [10.959, 1.061, 5.001], [5.801, 5.207, 8.387], [2.073, 8.81, 4.073], [3.486, 9.455, 0.309], [3.708, 10.521, 8.821], [5.98, 2.44, 2.066], [2.742, 7.128, 1.56], [5.833, 9.421, 9.755], [4.334, 9.873, 6.129], [10.804, 10.993, 2.654], [10.368, 7.442, 10.01], [9.474, 4.754, 10.002], [9.289, 6.996, 2.462], [3.776, 3.897, 1.491], [6.445, 8.755, 7.223], [7.611, 7.609, 4.432], [3.897, 7.514, 9.686], [6.062, 1.902, 4.83], [8.532, 1.839, 3.25], [5.244, 2.668, 10.705], [8.897, 2.025, 6.769], [0.088, 2.923, 8.583], [3.138, 5.139, 3.984], [8.989, 10.422, 6.637], [8.04, 2.376, 0.309], [0.244, 8.808, 1.118], [7.52, 3.419, 9.055], [4.947, 7.963, 3.518], [3.493, 4.761, 10.218], [10.188, 8.573, 4.491], [8.172, 4.457, 2.469], [1.381, 6.041, 5.621], [10.707, 2.176, 11.03], [1.553, 1.223, 7.366], [2.095, 10.554, 2.258], [5.923, 5.098, 0.253], [8.305, 6.452, 8.317], [9.963, 4.539, 6.964]], "Si": [[1.623, 4.816, 4.638], [4.626, 4.141, 0.112], [4.594, 5.162, 4.803], [4.651, 8.59, 10.575], [6.496, 2.064, 0.602], [8.66, 0.626, 7.549], [9.251, 4.677, 5.489], [9.19, 7.384, 4.034], [0.64, 10.331, 1.49]]}}, "run_times": ["melt and quench on the learned potential PET-MAD-S 1.6 (with VASP's single points, to correct its pressure), 6 runs (96 to 101 atoms): 4,659 to 8,753 s each on 4 vCPUs (AMD EPYC, Intel Xeon).", "r²SCAN+rVV10 relaxation in VASP, 6 runs (96 to 101 atoms): 465 to 3,992 s each on 16 vCPUs (AMD EPYC).", "r²SCAN response to a field in VASP, 4 runs (96 to 101 atoms): 1,265 to 2,604 s each on 16 vCPUs (AMD EPYC, Intel Xeon).", "r²SCAN+rVV10 force constants in VASP, 4 runs (96 to 101 atoms): 680 to 2,619 s each on 16 vCPUs (AMD EPYC, Intel Xeon).", "r²SCAN+rVV10 elastic constants in VASP, 6 runs (96 to 101 atoms): 1,608 to 3,398 s each on 16 vCPUs (AMD EPYC, Intel Xeon).", "HSE06 levels in VASP, 4 runs (96 to 101 atoms): 178 to 371 s each on 16 vCPUs (AMD EPYC, Intel Xeon).", "r²SCAN optical spectrum in VASP, 4 runs (96 to 101 atoms): 970 to 1,232 s each on 16 vCPUs (AMD EPYC, Intel Xeon)."]}